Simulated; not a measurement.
{"formula": "RbAuF6", "space_group": "R-3", "property": "effective masses", "method": {"name": "r²SCAN without spin–orbit coupling or phonons, as the bare bands' conductivity masses, averaged over each edge's carriers at 300 K", "program": "The DFT code and BoltzTraP2 26.3.1"}, "notes": ["A carrier's mass is the harmonic mean over directions.", "The distance to the next band is the least at one k-point, among the states within 0.1 eV of the edge.", "Spin–orbit coupling on its heavy atoms can change the masses markedly.", "Coordinates of k are in the reciprocal axes of the conventional cell.", "The remaining notes are on the crystal's structure and ground state.", "In our tests on compounds of Rh, Ir, Pd, Pt or Au with oxygen or a halogen, the gap in r²SCAN was typically 30 to 50% narrower than HSE06's, which may itself be too wide."], "caution": "Some of these results are doubtful; see the notes after them.", "values": {"electron_mass_mₑ": 9.5, "electron_masses_by_direction_mₑ": {"in the ab plane": 10, "along c": 8.3}, "electron_density_of_states_mass_mₑ": 25, "effective_density_of_conduction_states_at_300_K_per_cm3": 3.1e+21, "conduction_bottom_at": "zone-boundary point k = (0.5, 0.5, 0)", "distance_to_the_next_conduction_band_eV": 0.0, "hole_mass_mₑ": 6.0, "hole_masses_by_direction_mₑ": {"in the ab plane": 5.1, "along c": 9.8}, "hole_density_of_states_mass_mₑ": 12, "effective_density_of_valence_states_at_300_K_per_cm3": 1e+21, "valence_top_at": "zone-boundary point k = (0.5, 0.5, 0)", "distance_to_the_next_valence_band_eV": 0.0}, "structure": {"cell": {"a": 7.623, "c": 7.556}, "sites": [["Rb", "3a", 0, 0, 0], ["Au", "3b", 0, 0, 0.5], ["F", "18f", 0.0558, 0.2234, 0.6505]], "relaxed_in": "r²SCAN", "starting_structure": "a calculated one from the Materials Cloud three-dimensional crystals database, as copied in the data set Massive Atomic Diversity"}, "ground_state": {"method": "r²SCAN", "program": "dft", "energy_above_hull_meV_per_atom": 0, "magnetic_order": "none"}, "notes_on_the_results": {"on_the_method": {"known_error": "We have no test on bands as narrow as its electrons' and holes', whose masses depend strongly on the functional, and whose real carriers often hop as small polarons."}}, "run_times": {"this_property": ["r²SCAN single point with band energies, 3 runs (8 atoms, 81 k-points): from 5 s (bands at 1 k-point) to 8 s (bands at 78 k-points) on 4 vCPUs (AMD EPYC), summing to 19 s.", "r²SCAN single point with band energies, 3 runs (8 atoms, 81 k-points): from 7 s (bands at 290 k-points) to 14 s (bands at 320 k-points) on 16 vCPUs, summing to 29 s.", "BoltzTraP2, band interpolation and Boltzmann transport (8 atoms, 5 bands, 366 irreducible k-points): 6 s on 4 vCPUs (AMD EPYC).", "Together these used 9.4 vCPU-minutes."]}}